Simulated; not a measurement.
{"formula": "BaCa5", "space_group": "Cm", "property": "plasma frequency and Fermi velocity", "method": {"name": "r²SCAN", "program": "The DFT code and BoltzTraP2 26.3.1", "known_error": "In our tests on 28 metals, its plasma frequencies missed the measured ones by 13% in the median and were mostly too high, most of all in the magnets Fe and FeSn, at 1.7 and 2.6 times the measured."}, "notes": ["BoltzTraP2 interpolated the bands from 1602 irreducible k-points. The sums over the Fermi surface are at 300 K, without spin–orbit coupling. The plasma frequency is Drude's, unscreened. All electrons are taken to have one mean free path λ, which isn't calculated. Correlations that make electrons heavier are left out.", "These are the figures of the magnetic order that is given, and can change much with that order."], "caution": "The crystal's structure or ground state is in some doubt; see the notes after the results.", "structure": {"cell": {"a": 14.99, "b": 4.029, "c": 9.607, "beta": 104.98}, "sites": [["Ba", "2a", 0, 0, 0], ["Ca", "2a", 0.0515, 0, 0.6033], ["Ca", "2a", 0.3253, 0, 0.6555], ["Ca", "2a", 0.3789, 0, 0.2833], ["Ca", "2a", 0.6665, 0, 0.3387], ["Ca", "2a", 0.7249, 0, 0.941]], "relaxed_in": "r²SCAN", "starting_structure": "a calculated one from the Alexandria database"}, "values": {"plasma_frequency_eV": 1.18, "rms_fermi_velocity_1e5_m_per_s": 2.34, "resistivity_times_mean_free_path_1e-16_ohm_m2": 91.2, "lowest_plasma_frequency_eV": 1.12, "highest_plasma_frequency_eV": 1.22, "resistivity_times_mean_free_path_along_best_axis_1e-16_ohm_m2": 86.1, "resistivity_times_mean_free_path_along_worst_axis_1e-16_ohm_m2": 103}, "ground_state": {"method": "r²SCAN", "program": "dft", "energy_above_hull_meV_per_atom": 7, "magnetic_order": "ferromagnetic"}, "notes_on_the_results": {"notes": ["The plasma frequency is 1.22 eV at 20° from [10−1], 1.19 along b and 1.12 at 5° from [101], with a root mean square of 1.18.", "The resistivity times λ is 86.1 × 10⁻¹⁶ Ω m² along b, 86.6 at 3° from c and 103 at 3° from the normal to the bc plane, with a harmonic mean of 91.2.", "The mean plasma frequency is 0.69 eV for the majority spin and 0.95 eV for the minority spin, which add in squares. In these sums the two spins have 0.19 and 0.26 states per eV and atom, with root-mean-square velocities of 2.12 and 2.49 × 10⁵ m/s. With one relaxation time, the current's spin polarisation is 30%, in favour of the minority spin.", "The remaining notes are on the crystal's structure and ground state.", "The crystal lies 7 meV per atom above another structure of this formula, one from Alexandria in space group P-62m.", "DFT often gives a metal weak moments that the real one lacks, so this one's may not be real."]}, "run_times": {"this_property": ["r²SCAN single point with band energies, 7 runs (6 atoms, 375 k-points, spin-polarised): from 82 s (bands at 82 k-points) to 6.2 min (bands at 320 k-points) on 16 vCPUs, summing to 23 min.", "BoltzTraP2, band interpolation and Boltzmann transport, 4 runs (6 atoms): from 3 s (12 bands, 209 irreducible k-points) to 11 s (12 bands, 1,602 irreducible k-points) on 4 vCPUs (AMD EPYC), summing to 23 s.", "Together these used 6.2 vCPU-hours."]}}